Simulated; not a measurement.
{"material": "amorphous Zr₅₁Al₃₇La₁₂ oxide", "family": "amorphous high-κ oxides", "design": {"base": "Zr", "second": "La", "second_percent": 12, "third": "Al", "third_percent": 37, "fourth": null, "fourth_percent": 0, "nitrogen": 0}, "nominal_atomic_percent": {"Al": 13.43, "La": 4.36, "O": 63.7, "Zr": 18.51}, "method": "One cell of this glass, which learned potentials quenched from the melt and DFT then relaxed. One cell's values scatter about the glass's. Springs kept the hot anions from pairing. So fast a quench leaves more disorder than a real glass has, and the composition may really crystallise or unmix. VASP then calculated the cells in r²SCAN+rVV10 at one k-point, without spin. A learned potential proposes how the ions follow a strain or a field, and directions in which it slides are pinned. That can leave one cell's modulus a fifth too high. The moduli are Voigt's averages, an upper bound. Neighbours are counted within 1.32 times the cation's usual distance to its three nearest anions, and their means are over the cations. The mean bond length averages each kind of bond's median. The formation energy is from the elements' crystals and molecules, with no correction. The electrons' responses are plain r²SCAN's. The spectrum is of independent electrons on a finer mesh, with the empty bands raised by HSE06's shift. Tauc's line is fitted where α is 30,000 to 200,000 per cm, and no gap is given where it ends well below the cells' lowest transitions. The index is at 633 nm, from ε∞ in a finite field, with that spectrum's dispersion.", "check_against_measurements": {"summary": "Against measurements on dense films and bulk glasses of oxides and oxynitrides, this method's mean error, and its root-mean-square error in a change, were: density 1% low and 5% (45 cases); Young's modulus 18% low and 21% (29 cases); index 1% high and 3% (34 cases); dielectric constant κ 3% low and 37% (76 cases); Tauc gap 13% low and 23% (31 cases, and 1 with no value). Over amorphous materials of all sorts, they were 1% high and 2% for 50 bond lengths, and 1% high and 13% for 53 coordination numbers. No formation energy or thermal conductivity was compared.", "properties": {"density": {"bar": "met", "least_change_taken_as_resolved": "12%"}, "Young's modulus": {"bar": "missed, with an error in a change of 21% (23% among films), against a bar of 11% and 64% for predicting no change", "least_change_taken_as_resolved": "26%"}, "refractive index": {"bar": "missed, with an error in a change of 4.1% among films, against a bar of 3.5% and 19% for predicting no change", "least_change_taken_as_resolved": "7%"}, "dielectric constant κ": {"bar": "missed, with an error in a change of 37% (45% among films), against a bar of 15% and 90% for predicting no change", "least_change_taken_as_resolved": "57%"}, "Tauc gap": {"bar": "missed, with an error in a change of 23%, against a bar of 9% and 39% for predicting no change", "least_change_taken_as_resolved": "26%"}, "mean bond length": {"bar": "missed, with an error in a change of 2.7% among films, against a bar of 2% and 22% for predicting no change", "least_change_taken_as_resolved": "4%"}, "mean coordination number": {"bar": "missed, with an error in a change of 13% (15% among films), against a bar of 10% and 69% for predicting no change", "least_change_taken_as_resolved": "17%"}}}, "known_limit": "In the comparison with measurements, five of nine films with much La or Zr had a calculated κ of 1.6 to 1.8 times the measured one, though two of LaLuO₃ had a third too little. So a rise in κ that comes from adding either may not be real.", "atoms_in_the_cell": {"Al": 14, "La": 4, "O": 65, "Zr": 19}, "density_g_per_cm3": 4.656, "youngs_modulus_gpa": 119.306, "mean_coordination": 5.595, "mean_bond_length_angstrom": 2.075, "formation_energy_ev_per_atom": -3.519, "static_dielectric_constant": 16.039, "refractive_index": 1.967, "tauc_gap_ev": 5.4, "bulk_modulus_gpa": 115.943, "shear_modulus_gpa": 44.903, "electronic_dielectric_constant": 3.76, "hse06_gap_between_levels_at_gamma_ev": 5.559, "failures": [], "structure_from_the_learned_potential": {"cubic_cell_side_angstrom": 10.978, "positions_angstrom": {"Al": [[0.297, 6.367, 1.813], [4.707, 4.124, 2.201], [6.425, 1.108, 4.581], [2.991, 5.767, 0.794], [5.915, 8.719, 1.808], [5.627, 6.9, 10.358], [2.346, 4.769, 8.859], [3.843, 8.605, 8.217], [10.721, 3.059, 2.893], [3.223, 1.854, 9.641], [7.385, 9.286, 5.056], [1.918, 4.464, 3.6], [4.379, 0.435, 7.06], [9.412, 6.981, 4.154]], "La": [[10.743, 3.73, 6.406], [5.718, 0.897, 1.346], [8.948, 8.356, 0.21], [1.325, 10.829, 8.148]], "O": [[7.571, 9.856, 9.485], [1.853, 7.187, 1.445], [2.017, 8.228, 4.3], [6.588, 3.278, 0.778], [1.83, 1.11, 10.336], [9.688, 2.874, 4.357], [8.924, 4.743, 9.778], [5.845, 8.869, 5.767], [8.482, 5.495, 4.196], [4.217, 6.135, 5.029], [4.597, 9.64, 1.02], [0.15, 1.31, 6.632], [4.396, 4.584, 0.518], [10.34, 10.433, 4.043], [8.161, 0.896, 0.607], [3.164, 5.039, 2.522], [4.84, 10.06, 8.064], [6.802, 2.781, 5.175], [3.769, 2.977, 5.397], [10.052, 9.959, 1.504], [2.428, 10.591, 3.481], [10.447, 7.557, 2.829], [1.539, 5.059, 5.196], [7.277, 1.678, 2.998], [3.214, 8.393, 6.591], [5.753, 3.715, 7.84], [10.901, 9.61, 6.84], [2.633, 9.026, 9.413], [9.167, 3.662, 1.964], [7.352, 2.345, 9.371], [1.511, 2.716, 3.611], [9.648, 5.777, 7.582], [6.417, 5.662, 6.24], [4.279, 2.456, 2.594], [6.348, 5.46, 9.681], [10.247, 6.312, 0.442], [7.869, 10.933, 4.648], [7.879, 7.902, 4.159], [0.463, 4.793, 2.614], [10.552, 7.199, 5.462], [10.041, 2.067, 10.327], [3.454, 3.547, 9.331], [5.026, 0.248, 3.857], [8.481, 3.695, 7.02], [10.578, 1.468, 2.088], [1.845, 5.561, 10.364], [8.551, 0.829, 7.493], [4.77, 1.632, 10.377], [4.07, 7.055, 0.182], [5.935, 0.82, 6.397], [7.782, 7.369, 8.065], [0.897, 6.99, 7.722], [0.748, 4.217, 8.441], [3.286, 0.022, 5.771], [3.214, 1.241, 8.035], [5.254, 7.748, 8.83], [10.138, 7.784, 9.33], [8.388, 9.285, 6.538], [3.158, 5.544, 7.488], [7.25, 9.856, 2.109], [1.502, 9.957, 1.162], [5.159, 8.128, 3.303], [10.389, 10.539, 9.773], [6.021, 4.851, 3.187], [6.658, 7.631, 0.611]], "Zr": [[0.776, 9.389, 3.034], [3.778, 9.321, 4.666], [10.741, 5.806, 9.477], [8.775, 0.196, 2.582], [7.892, 3.68, 3.634], [7.66, 5.335, 8.002], [6.109, 6.529, 4.403], [0.211, 0.563, 0.394], [9.846, 7.829, 7.319], [8.643, 0.618, 9.56], [5.472, 3.583, 10.035], [7.131, 2.307, 7.229], [4.499, 4.611, 6.33], [9.792, 0.025, 5.968], [1.829, 6.891, 6.014], [2.914, 8.758, 0.383], [6.676, 9.043, 7.889], [3.209, 1.52, 4.081], [8.551, 3.251, 0.111]]}}, "structure_relaxed_by_dft": {"cubic_cell_side_angstrom": 10.975, "positions_angstrom": {"Al": [[0.296, 6.356, 1.817], [4.723, 4.114, 2.184], [6.422, 1.108, 4.575], [2.992, 5.77, 0.804], [5.919, 8.718, 1.81], [5.629, 6.895, 10.363], [2.349, 4.771, 8.863], [3.847, 8.587, 8.219], [10.722, 3.051, 2.899], [3.225, 1.845, 9.63], [7.375, 9.292, 5.054], [1.931, 4.456, 3.606], [4.38, 0.434, 7.055], [9.409, 6.985, 4.148]], "La": [[10.733, 3.738, 6.407], [5.712, 0.879, 1.341], [8.947, 8.338, 0.237], [1.328, 10.809, 8.124]], "O": [[7.573, 9.856, 9.503], [1.851, 7.175, 1.453], [2.018, 8.221, 4.305], [6.579, 3.299, 0.795], [1.84, 1.093, 10.329], [9.681, 2.845, 4.358], [8.919, 4.743, 9.765], [5.836, 8.871, 5.766], [8.477, 5.5, 4.181], [4.216, 6.154, 5.033], [4.601, 9.638, 1.024], [0.127, 1.32, 6.652], [4.397, 4.593, 0.509], [10.333, 10.435, 4.04], [8.143, 0.922, 0.609], [3.173, 5.023, 2.521], [4.835, 10.054, 8.06], [6.805, 2.776, 5.17], [3.79, 2.972, 5.386], [10.042, 9.972, 1.491], [2.428, 10.583, 3.483], [10.434, 7.557, 2.816], [1.565, 5.051, 5.205], [7.267, 1.679, 2.994], [3.207, 8.397, 6.597], [5.738, 3.716, 7.838], [10.897, 9.607, 6.808], [2.636, 9.026, 9.408], [9.171, 3.663, 1.973], [7.353, 2.363, 9.374], [1.511, 2.711, 3.618], [9.646, 5.772, 7.572], [6.413, 5.666, 6.24], [4.282, 2.446, 2.575], [6.346, 5.457, 9.68], [10.242, 6.289, 0.444], [7.864, 10.937, 4.644], [7.88, 7.908, 4.164], [0.465, 4.787, 2.628], [10.553, 7.188, 5.457], [10.032, 2.069, 10.337], [3.45, 3.542, 9.335], [5.03, 0.239, 3.854], [8.469, 3.695, 7.0], [10.582, 1.47, 2.081], [1.846, 5.56, 10.367], [8.529, 0.825, 7.499], [4.776, 1.624, 10.36], [4.07, 7.058, 0.188], [5.934, 0.816, 6.386], [7.78, 7.374, 8.058], [0.889, 7.009, 7.731], [0.755, 4.223, 8.435], [3.294, 0.017, 5.765], [3.215, 1.248, 8.019], [5.264, 7.751, 8.839], [10.109, 7.784, 9.332], [8.38, 9.294, 6.534], [3.159, 5.557, 7.497], [7.251, 9.857, 2.106], [1.502, 9.946, 1.168], [5.169, 8.126, 3.304], [10.393, 10.548, 9.753], [6.016, 4.841, 3.195], [6.661, 7.621, 0.622]], "Zr": [[0.781, 9.39, 3.041], [3.792, 9.301, 4.673], [10.739, 5.81, 9.471], [8.775, 0.212, 2.579], [7.879, 3.678, 3.628], [7.658, 5.342, 8.002], [6.121, 6.527, 4.406], [0.221, 0.557, 0.385], [9.846, 7.828, 7.317], [8.639, 0.623, 9.557], [5.467, 3.58, 10.03], [7.115, 2.313, 7.227], [4.489, 4.62, 6.325], [9.778, 0.034, 5.96], [1.824, 6.897, 6.014], [2.915, 8.758, 0.381], [6.68, 9.059, 7.896], [3.218, 1.506, 4.074], [8.543, 3.259, 0.12]]}}, "run_times": ["melt and quench on the learned potential PET-MAD-S 1.6, 6 runs (99 to 102 atoms): 3,077 to 3,475 s each on 4 vCPUs (Intel Xeon).", "r²SCAN+rVV10 relaxation in VASP, 6 runs (99 to 102 atoms): 265 to 710 s each on 16 vCPUs (AMD EPYC, Intel Xeon).", "r²SCAN response to a field in VASP, 4 runs (99 to 102 atoms): 1,355 to 2,646 s each on 16 vCPUs (Intel Xeon).", "r²SCAN+rVV10 force constants in VASP, 4 runs (99 to 102 atoms): 548 to 810 s each on 16 vCPUs (AMD EPYC, Intel Xeon).", "r²SCAN+rVV10 elastic constants in VASP, 6 runs (99 to 102 atoms): 751 to 1,518 s each on 16 vCPUs (AMD EPYC, Intel Xeon).", "HSE06 levels in VASP, 4 runs (99 to 102 atoms): 169 to 345 s each on 16 vCPUs (AMD EPYC, Intel Xeon).", "r²SCAN optical spectrum in VASP, 4 runs (99 to 102 atoms): 605 to 1,098 s each on 16 vCPUs (AMD EPYC, Intel Xeon)."]}